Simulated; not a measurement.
{"formula": "MnFe(PO4)2", "space_group": "Pmc2_1", "property": "refractive index and optical absorption", "method": {"name": "r²SCAN+U by independent particles, moved to HSE06's gap, without excitons, local fields, phonons or spin–orbit coupling", "program": "dft", "known_error": "We have no test on magnets, and in our tests on 54 other crystals with direct gaps over 1.2 eV, it missed the refractive index measured below the gap by 3% on average."}, "notes": ["In a magnet one shift for all transitions is crude, and those within an ion's own shell, which colour many such crystals, are missing.", "The onsets share the error of HSE06's gap. In our tests on 44 magnetic insulators of 3d metals, HSE06 missed the measured gap, mostly an edge of absorption, by 0.7 eV on average, and was usually too wide.", "Coordinates of k are in the reciprocal axes of the conventional cell.", "The remaining notes are on the crystal's structure and ground state.", "In our tests on oxides, the gap in r²SCAN with a U missed measured ones by 0.5 eV on average, and was about as often too wide as too narrow.", "r²SCAN+U can choose the wrong magnetic order, or give one to a crystal that really has none."], "structure": {"cell": {"a": 5.86, "b": 4.799, "c": 9.739}, "sites": [["Mn", "2a", 0, 0.1716, 0], ["Fe", "2b", 0.5, 0.3088, 0.4406], ["P", "2a", 0, 0.3513, 0.3136], ["P", "2b", 0.5, 0.1411, 0.1249], ["O", "2a", 0, 0.0355, 0.3385], ["O", "2a", 0, 0.3977, 0.1583], ["O", "2b", 0.5, 0.0803, 0.2772], ["O", "2b", 0.5, 0.4512, 0.0986], ["O", "4c", 0.206, 0.4964, 0.3835], ["O", "4c", 0.2971, -0.0087, 0.0508]], "relaxed_in": "r²SCAN+U (U = 1.7 eV on Mn and 2.5 eV on Fe)", "starting_structure": "a calculated one from the Materials Project"}, "values": {"refractive_index_at_long_wavelengths": 1.87, "electronic_permittivity": 3.5, "refractive_index_at_589_nm": 1.94, "refractive_index_at_589_nm_by_polarisation": {"along a": 1.96, "along b": 1.89, "along c": 1.98}, "birefringence_at_long_wavelengths": 0.08, "birefringence_at_589_nm": 0.098, "abbe_number": 13, "onset_of_direct_absorption_at_1_per_μm_eV": 2.88, "onset_above_band_gap_eV": 0.0, "onset_of_direct_absorption_at_10_per_μm_eV": 3.62, "direct_absorption_at_589_nm_per_μm": 0, "efficiency_of_an_ideal_solar_cell_0.5_μm_thick_by_direct_absorption_percent": 5.6}, "ground_state": {"method": "r²SCAN+U", "program": "dft", "energy_above_hull_meV_per_atom": 11, "magnetic_order": "antiferromagnetic"}, "notes_on_the_results": {"notes": ["Every transition is moved up by 1.39 eV, which makes the least direct gap 2.88 eV, as in HSE06. That is also its band gap.", "The transition across r²SCAN+U's least direct gap, at the zone-boundary point k = (0, 0.5, 0.5), is weak: its Kane energy 2|p|²/m is 0.24 eV, as a mean over polarisations (0.73 along a, 0.00 along b and 0.00 along c). No transition at that point up to 3.0 eV higher has a mean Kane energy of 1 eV.", "Some polarisation reaches 1 per μm at 2.88 eV, and at 3.55 eV all of them do, a spread of 0.68 eV. By axis, it is first reached at 2.88 eV along a, 3.55 eV along b and 3.51 eV along c.", "Up to 10 eV, the mean ε₂, smoothed by 0.1 eV, has 5 peaks, of which the lowest in energy and the most prominent are 0.62 at 3.1 eV, 2.2 at 4.7 eV, 2.0 at 6.0 eV and 2.0 at 6.7 eV.", "Sunlight (AM1.5G) offers 2.6 mA/cm² above the band gap of 2.88 eV, of which a film 500 nm thick on a mirror, with no reflection at its front, absorbs 2.4. With only the radiative loss of a perfect absorber with that gap, a film's efficiency would be 5.6%."]}, "run_times": {"this_property": ["HSE06 single point with band energies (24 atoms, 32 k-points, bands at 1 k-point, spin-polarised): 78 s on 16 vCPUs (AMD EPYC).", "r²SCAN+U single point with independent-particle optics (24 atoms, 144 k-points, 72-point k-mesh for the optics, 173 bands, k·p interpolation between the k-points, spin-polarised): 2.7 min on 16 vCPUs (Intel Xeon).", "r²SCAN+U single point with independent-particle optics (24 atoms, 144 k-points, 1 k-point for the optics, 50 empty bands, spin-polarised): 46 s on 16 vCPUs (AMD EPYC).", "Together these used 76 vCPU-minutes."]}}